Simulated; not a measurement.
{"formula": "LiY(BH4)4", "space_group": "P-42m", "property": "Bader charges", "method": {"name": "r²SCAN+rVV10, with Bader's analysis of the density", "program": "our DFT code", "known_error": "In our tests on over 100 crystals, our DFT code's and VASP's mean charges of an element differed by 0.01 e in the median, and by about 0.3 e at most, in perchlorates, where our DFT code's match a calculation with all the electrons."}, "notes": ["A Bader charge is not an oxidation state: in a salt it's usually smaller, and in an alloy it also counts how the atoms share the space.", "Our own script averages the atoms' charges, and gives any maximum of the density on a bond between two like atoms of a non-metal or metalloid to those atoms.", "The remaining notes are on the crystal's structure and ground state.", "The gap in r²SCAN+rVV10 is typically 20 to 30% too narrow, by our tests."], "values": {"mean_charges_e": {"Li": 0.91, "Y": 2.11, "B": 1.76, "H": -0.63}, "mean_basin_volumes_Å3": {"Li": 3.6, "Y": 13.8, "B": 4.0, "H": 10.9}}, "structure": {"cell": {"a": 6.127, "c": 5.538}, "sites": [["Li", "1a", 0, 0, 0], ["Y", "1d", 0.5, 0.5, 0], ["B", "4n", 0.2517, 0.2517, 0.2197], ["H", "4n", 0.131, 0.131, 0.3258], ["H", "4n", 0.2344, 0.2344, 0.9974], ["H", "8o", 0.2131, 0.4442, 0.2664]], "relaxed_in": "r²SCAN+rVV10", "starting_structure": "a calculated one from the Materials Project"}, "ground_state": {"method": "r²SCAN+rVV10", "program": "our DFT code", "energy_above_hull_meV_per_atom": 15, "magnetic_order": "none"}, "run_times": {"this_property": ["Our DFT code, r²SCAN+rVV10 single point with Bader charges (22 atoms, 180 k-points): 21 s on 4 vCPUs (AMD EPYC)."]}}